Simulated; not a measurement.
{"formula": "Cs2LiCmAt6", "space_group": "Fm-3m", "property": "refractive index and optical absorption", "method": {"name": "r²SCAN+rVV10 by independent particles, moved to HSE06's gap, without excitons, local fields, phonons or spin–orbit coupling", "program": "dft", "known_error": "We have no test on magnets, and in our tests on 54 other crystals with direct gaps over 1.2 eV, it missed the refractive index measured below the gap by 3% on average."}, "notes": ["Spin–orbit coupling, which is left out, narrows the band gap by an estimated 0.67 eV, and may move the onsets by as much. A solar cell's efficiency could be far from this one.", "The onsets share the error of HSE06's gap. We have no test on such magnets, and in our tests on four magnetic dioxides of actinides HSE06 missed the measured gap by 0.3 eV on average.", "The remaining notes are on the crystal's structure and ground state.", "Nearly all the compounds of At and Cm from which the hull is built are copies of like elements' compounds, so a missing competing phase is likelier than usual.", "Spin–orbit coupling, left out unless a result names it, is strong in At. In our r²SCAN tests it raised four astatides' formation energies by 0.2 eV per At atom, lowered KAtF₄'s by as much, and narrowed the astatides' gaps by up to 0.9 eV.", "The gap in r²SCAN+rVV10 is typically 20 to 30% too narrow, by our tests.", "With spin–orbit coupling a gap in r²SCAN+rVV10 is usually too narrow, so it needn't be nearer the real one than the gap without.", "r²SCAN+rVV10 can choose the wrong magnetic order, or give one to a crystal that really has none."], "caution": "Some of these results are doubtful; see the notes after them.", "structure": {"cell": {"a": 12.274}, "sites": [["Cs", "8c", 0.25, 0.25, 0.25], ["Li", "4a", 0, 0, 0], ["Cm", "4b", 0.5, 0.5, 0.5], ["At", "24e", 0.2448, 0, 0]], "relaxed_in": "r²SCAN+rVV10", "starting_structure": "a guess, made by putting other elements into another crystal's structure, with its cell estimated from like compounds, by learned potentials and a fit to DFT's volumes"}, "values": {"refractive_index_at_long_wavelengths": 2.02, "electronic_permittivity": 4.08, "refractive_index_at_589_nm": 2.1, "abbe_number": 18, "onset_of_direct_absorption_at_1_per_μm_eV": 3.61, "onset_above_band_gap_eV": 0.11, "onset_of_direct_absorption_at_10_per_μm_eV": 4.53, "direct_absorption_at_589_nm_per_μm": 0, "efficiency_of_an_ideal_solar_cell_0.5_μm_thick_by_direct_absorption_percent": 0.9}, "ground_state": {"method": "r²SCAN+rVV10", "program": "dft", "energy_above_hull_meV_per_atom": 13, "magnetic_order": "antiferromagnetic", "kind_of_order_is_decided_in_this_method": false}, "notes_on_the_results": {"notes": ["Every transition is moved up by 1.13 eV, which makes the least direct gap 3.50 eV, as in HSE06. That is also its band gap.", "The transition across r²SCAN+rVV10's least direct gap is forbidden or nearly so: its Kane energy 2|p|²/m is under 0.01 eV. The first transition at that point whose mean Kane energy is 1 eV or more lies 0.98 eV higher.", "Up to 10 eV, the mean ε₂, smoothed by 0.1 eV, has peaks of 4.1 at 4.8 eV, 6.5 at 7.1 eV and 6.1 at 8.1 eV.", "In a magnet one shift for all transitions is crude, and those within an ion's own shell, which colour many such crystals, are missing. If p, d or f levels of Cm and At form a band edge, spin–orbit coupling mixes them, which can brighten a weak or forbidden transition, though not one that parity forbids. r²SCAN+rVV10 misplaces the f levels of Cm, so the transitions from or to them are unreliable.", "The order of its spins splits polarisations that the given structure makes alike, so the spread of the onsets is unsure, and the birefringence may owe something to that order.", "The remaining notes are on the crystal's structure and ground state.", "The magnetic order is undecided, since the lowest states are too close to rank with confidence. The spins lie 8.7 Å or more apart and hardly couple, so they would be paramagnetic at all but the lowest temperatures.", "The ground state's band edges weren't searched for again with spin–orbit coupling, so its gap with that may be too wide."]}, "run_times": {"this_property": ["HSE06 single point with band energies (20 atoms, 8 k-points, bands at 3 k-points, spin-polarised): 8.5 min on 32 vCPUs (Intel Xeon).", "r²SCAN+rVV10 single point with independent-particle optics, 2 runs (20 atoms, 54 k-points, spin-polarised): 2.3 min (1 k-point for the optics, 71 empty bands) and 35 min (175 empty bands, k·p interpolation between the k-points) on 16 vCPUs (Intel Xeon).", "Together these used 15 vCPU-hours."]}}